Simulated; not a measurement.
{"formula": "NbRh2Zn", "space_group": "Pmmn", "property": "optical response and colour of a metal", "method": {"name": "r²SCAN", "program": "dft", "known_error": "In our tests on 21 metals, its reflectance near 633 nm missed the measured one by 4 percentage points in the median, but by 19 to 28 in copper, TiN and AuAl₂, and in an earlier test by 38 in VN."}, "notes": ["The spectrum is that of independent particles, without local fields or spin–orbit coupling. The free electrons' damping isn't calculated, but taken as 0.1 eV. The transitions between bands are smeared by 0.1 eV, and their lifetimes, which would smooth peaks and dips, are left out.", "A reflectance is a flat surface's at normal incidence, and the colour is that of its mirror reflection in daylight. They and ε are means over polarisations. The film is free-standing and has that mean ε, and the sunlight is AM1.5G. The sphere is far smaller than the wavelength, and a value for a range is a mean over photon energy.", "The lowest plasmon is taken as the first energy at which ε₁ rises through zero with an ε₂ under 2, or under 5 if that zero is sharp. The strongest peak of energy loss can lie far higher. Over 8 eV ε₁ often grazes zero, so the plasmon can be many eV wide, and another zero could have counted. Its energy hasn't been tested against measurement."], "caution": "The crystal's structure or ground state is in some doubt; see the notes after the results.", "structure": {"origin_choice": 2, "cell": {"a": 4.467, "b": 5.716, "c": 4.562}, "sites": [["Nb", "2a", 0.25, 0.25, 0.1851], ["Rh", "4e", 0.25, 0.0031, 0.6969], ["Zn", "2b", 0.25, 0.75, 0.2074]], "relaxed_in": "r²SCAN", "starting_structure": "a calculated one from the Open Quantum Materials Database"}, "values": {"unscreened_plasma_energy_of_free_electrons_eV": 4.26, "least_unscreened_plasma_energy_over_polarisations_eV": 3.3, "polarisation_of_plasmon_and_onset": "along a", "lowest_plasmon_eV": 14.29, "interband_onset_eV": null, "reflectance_percent": {"450 nm": 57, "550 nm": 57, "633 nm": 56, "650 nm": 56}, "permittivity_at_633_nm": {"ε1": 8.3, "ε2": 30}, "interband_ε2": {"0.5 eV": 48, "0.75 eV": 28, "1 eV": 29, "1.25 eV": 30, "1.5 eV": 30, "2 eV": 29, "3 eV": 26, "5 eV": 11}, "colour_CIELAB": {"L*": 80, "a*": -1, "b*": 0, "C*": 1}, "sunlight_absorbed_by_an_opaque_piece_percent": 41, "daylight_through_a_10_nm_film_percent": 14, "width_of_hyperbolic_range_eV": 0.0, "absorption_of_a_small_sphere_in_water_um2_per_um3": {"400 to 700 nm": 8.8, "700 to 1350 nm": 3.7}, "mean_interband_ε2_from_800_to_2500_nm": 31}, "ground_state": {"method": "r²SCAN", "program": "dft", "energy_above_hull_meV_per_atom": 46, "magnetic_order": "none"}, "notes_on_the_results": {"notes": ["The free electrons' plasma energy is 4.26 eV (5.3 along a, 4.0 along b and 3.3 along c). The plasmon is given for light polarised along a, where the crystal conducts best. That polarisation's ε₁ first rises through zero at 1.27 eV, but with an ε₂ of 26 that is too damped to count as a plasmon. The lowest zero that is sharp, or has little loss, is the plasmon at 14.29 eV.", "For light polarised along a, the ε₂ of the transitions between bands is already over 1 at 0.3 eV, the lowest energy that is looked at, so no onset is given. A clear window, in which it stays under 1 just above the plasmon, is looked for only where the plasmon lies under 5 eV.", "At 633 nm, depending on the polarisation, it reflects 52% along a, 59% along b and 58% along c, a contrast of 6 points by the unrounded values.", "The absorption of a small sphere of it in water has no strong, clear peak between 0.5 and 5 eV, but rises to 46 μm² per μm³ by 5 eV. The sphere's plasmon needs ε₁ near −3.5 and a small ε₂.", "From 0.51 eV to 1.26 eV, ε₁ is negative for one polarisation and positive for another, and that is the widest of several such stretches. But to count as hyperbolic it has to be larger in size than ε₂ in both, and no such range is 0.05 eV wide. Within that stretch it comes nearest at 0.86 eV, where ε is −18 + 31i along a, 14 + 23i along b and 16 + 38i along c.", "The remaining notes are on the crystal's structure and ground state.", "The crystal lies 46 meV per atom above another structure of this formula, one from OQMD in space group I4/mmm."]}, "run_times": {"this_property": ["r²SCAN single point with independent-particle optics (8 atoms, 490 k-points, 245-point k-mesh for the optics, 127 bands, k·p interpolation between the k-points): 2.0 min on 4 vCPUs (Intel Xeon)."]}}